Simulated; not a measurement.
{"formula": "CsRb3Na8", "space_group": "P3m1", "property": "Bader charges", "method": {"name": "r²SCAN, with Bader's analysis of an all-electron density by linearised augmented plane waves (LAPW), on the structure that was relaxed by PAW", "program": "The DFT code, after a first analysis in the DFT code", "known_error": "LAPW is used since a first analysis by PAW showed a very flat density between the atoms. There a small change of the density can create, remove or multiply the electrons outside the atoms, and the DFT code warns that even a small error or strain can change an atom's charge by over 1 e. We give no figure for LAPW's own error, and these values are for one functional, one volume and one k-mesh, and for its default basis. A larger basis can still change or remove a faint maximum."}, "notes": ["Sites are numbered by element in the order of the structure's list, and are given only where an element's atoms differ by 0.05 e or more.", "A Bader charge is not an oxidation state: in a salt it's usually smaller, and in an alloy it also counts how the atoms share the space.", "Our own script averages the atoms' charges, and gives any maximum of the density on a bond between two like atoms of a non-metal or metalloid to those atoms.", "Electrons between the atoms, as in an electride, count as an atom's unless the density has a maximum there."], "structure": {"cell": {"a": 7.705, "c": 12.777}, "sites": [["Cs", "1a", 0, 0, 0], ["Rb", "1a", 0, 0, 0.379], ["Rb", "1b", "1/3", "2/3", 0.4994], ["Rb", "1b", "1/3", "2/3", 0.8725], ["Na", "1c", "2/3", "1/3", 0.4359], ["Na", "1c", "2/3", "1/3", 0.9365], ["Na", "3d", 0.5008, 0.4992, 0.1906], ["Na", "3d", 0.8314, 0.1686, 0.685]], "relaxed_in": "r²SCAN", "starting_structure": "a calculated one from the Alexandria database"}, "values": {"mean_charges_e": {"Cs": 0.49, "Rb": 0.56, "Na": -0.21}, "charges_of_unlike_sites_e": {"Na1": -0.74, "Na2": -0.71, "Na3": -0.04, "Na4": -0.03}, "mean_basin_volumes_Å3": {"Cs": 58.9, "Rb": 46.0, "Na": 55.0}, "electrons_outside_the_atoms_per_formula_unit": 0.51}, "ground_state": {"method": "r²SCAN", "program": "dft", "energy_above_hull_meV_per_atom": 5, "magnetic_order": "none"}, "notes_on_the_results": {"notes": ["The density has maxima away from the nuclei, whose 0.51 electrons per formula unit belong to no atom.", "Those maxima are faint: on the way to a nearby nucleus the density falls by at most 0.082%. The charges of a formula unit's atoms add up to the electrons outside the atoms, and so depend on them too.", "Without the faint maxima, the charge of one of Na's sites would be about 0.12 e lower, by a rough estimate that shares each maximum equally among its nearest atoms.", "A run by PAW on the same build, with a cutoff of 700 eV, has 0.50 electrons per formula unit outside the atoms, and the same charges within 0.01 e.", "The basins leave out 3% of the cell, where the density is under 0.001 electrons per bohr³ or belongs to no atom."]}, "run_times": {"this_property": ["r²SCAN single point with Bader charges (12 atoms, 196 k-points): 12 s on 16 vCPUs (AMD EPYC).", "r²SCAN all-electron LAPW single point with Bader charges (12 atoms, 196 k-points): 96 s on 4 vCPUs (Intel Xeon).", "r²SCAN single point with Bader charges (12 atoms, 196 k-points, 700 eV cutoff): 4.6 min on 4 vCPUs (Intel Xeon).", "Together these used 28 vCPU-minutes."]}}